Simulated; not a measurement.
{"material": "amorphous Ga₀.₇Si₀.₃O₁.₆₅ on GaN", "family": "amorphous insulators on GaN and silicon carbide", "design": {"channel": "GaN", "host": "Ga", "guest": "Si", "share": 0.3, "nitrogen": 0}, "what": "one periodic stack of amorphous Ga₀.₇Si₀.₃O₁.₆₅ and GaN(0001), with two interfaces", "formula": "Ga154H18N120O88Si14", "method": "Quenched from the melt with the learned potential PET-MAD, and partly relaxed in r²SCAN with the channel's inner planes held. The barriers use this stack's line-up, HSE06 edges for the channel, and dielectric-dependent PBE0 edges for the vibrating glass. The channel is two mirrored halves, whose backs are capped with hydrogen and face each other across a gap.", "check_against_measurements": {"summary": "Barriers for holes were compared with 18 photoemission values from three groups, mostly of simple oxides on GaN. A change of insulator within one group's values was 0.63 eV off, against 1.03 eV for predicting no change, but among the metal oxides alone it was hardly better than predicting no change. Barriers for electrons failed the same check (1.6 eV off, no better than no change), and oxynitrides, the interface's own dipole and the other properties are unchecked.", "properties": {"barrier for holes": {"bar": "missed, with an error in a change of 0.63 eV, where 0.5 was allowed and predicting no change gives 1.03", "least_change_taken_as_resolved": "0.65 eV"}}, "failed": {"barrier for electrons": "an error in a change of 1.63 eV, against a bar of 0.50 and 1.60 for predicting no change"}}, "known_limit": "Against 12 measured cases on GaN and SiC, ten of this method's conduction edges were within about 0.8 eV, as often high as low. MgO's was about 3 eV too low, and that of an oxide of Al and Ti 1.5 eV too high. So a change in the barrier for electrons between insulators was no better than predicting none.", "caveats": ["By our own rule, a cell is partly crystallised if its cations' strongest Bragg peak is over half a perfect crystal's. Glassy ones have 0.15 to 0.4 of it, and some lie between.", "The hybrid's gaps of these glasses can miss those of real films by about 2 eV either way. Silica's is 9.9 eV against a measured 8.9 (Afanas'ev and Stesmans, 2000), and MgO's barriers on GaN are 2.3 eV for holes and 0.1 for electrons, against a measured 1.2 and 2.8 (Supardan and colleagues, 2019)."], "against_photoemission": "This very pair wasn't compared. In the check's Ga₂O₃ on GaN, the insulator's conduction edge over the channel's valence edge is 0.38 eV below one group's measured value, and the barrier for holes is within 0.1 eV of one group's measured value. This design may miss by another amount.", "quench_ps": 13.8, "partly_crystallised": false, "strongest_bragg_peak_of_the_cations": 0.212, "barriers_ev": {"electrons": 1.015, "holes": 1.866}, "r2scan_gap_at_one_k_point_ev": 2.399, "largest_force_left_ev_angstrom": 0.036, "structure_from_learned_potential": {"lattice_angstrom": [[9.567, 5.524, 0.0], [-9.567, 5.524, 0.0], [0.0, 0.0, 48.457]], "sites_fractional": [["Ga", 0.0082, 0.5011, 0.5772], ["Ga", 0.1699, 0.8285, 0.578], ["Ga", 0.0115, 0.0053, 0.5792], ["Ga", 0.173, 0.3343, 0.581], ["Ga", 0.337, 0.6665, 0.5785], ["Ga", 0.3379, 0.1688, 0.5781], ["Ga", 0.5031, 0.5021, 0.5795], ["Ga", 0.6625, 0.8385, 0.5805], ["Ga", 0.4985, 0.0007, 0.5806], ["Ga", 0.6775, 0.3403, 0.58], ["Ga", 0.8374, 0.6726, 0.576], ["Ga", 0.8371, 0.1729, 0.5798], ["N", 0.1727, 0.6656, 0.5643], ["N", 0.3334, 0.9997, 0.5658], ["N", 0.173, 0.1709, 0.5652], ["N", 0.337, 0.5, 0.5661], ["N", 0.4979, 0.8364, 0.5651], ["N", 0.5083, 0.3374, 0.5665], ["N", 0.667, 0.6729, 0.5662], ["N", 0.8379, 0.0026, 0.5686], ["N", 0.6673, 0.1681, 0.5669], ["N", 0.841, 0.505, 0.565], ["N", 0.0056, 0.837, 0.5649], ["N", 0.0048, 0.3296, 0.5654], ["Ga", 0.1677, 0.6666, 0.5248], ["Ga", 0.3336, 0.9998, 0.5256], ["Ga", 0.1674, 0.1677, 0.5254], ["Ga", 0.3333, 0.4995, 0.5258], ["Ga", 0.4993, 0.8337, 0.5254], ["Ga", 0.5015, 0.3342, 0.5258], ["Ga", 0.6658, 0.6677, 0.5256], ["Ga", 0.8339, 0.0002, 0.5266], ["Ga", 0.6663, 0.1666, 0.5261], ["Ga", 0.8342, 0.5001, 0.525], ["Ga", 0.0014, 0.8345, 0.5251], ["Ga", 0.001, 0.3321, 0.5255], ["N", 0.0, 0.5, 0.5122], ["N", 0.1667, 0.8333, 0.5122], ["N", 0.0, 0.0, 0.5122], ["N", 0.1667, 0.3333, 0.5122], ["N", 0.3333, 0.6667, 0.5122], ["N", 0.3333, 0.1667, 0.5122], ["N", 0.5, 0.5, 0.5122], ["N", 0.6667, 0.8333, 0.5122], ["N", 0.5, 0.0, 0.5122], ["N", 0.6667, 0.3333, 0.5122], ["N", 0.8333, 0.6667, 0.5122], ["N", 0.8333, 0.1667, 0.5122], ["Ga", 0.0, 0.5, 0.4718], ["Ga", 0.1667, 0.8333, 0.4718], ["Ga", 0.0, 0.0, 0.4718], ["Ga", 0.1667, 0.3333, 0.4718], ["Ga", 0.3333, 0.6667, 0.4718], ["Ga", 0.3333, 0.1667, 0.4718], ["Ga", 0.5, 0.5, 0.4718], ["Ga", 0.6667, 0.8333, 0.4718], ["Ga", 0.5, 0.0, 0.4718], ["Ga", 0.6667, 0.3333, 0.4718], ["Ga", 0.8333, 0.6667, 0.4718], ["Ga", 0.8333, 0.1667, 0.4718], ["N", 0.1667, 0.6667, 0.4586], ["N", 0.3333, 1.0, 0.4586], ["N", 0.1667, 0.1667, 0.4586], ["N", 0.3333, 0.5, 0.4586], ["N", 0.5, 0.8333, 0.4586], ["N", 0.5, 0.3333, 0.4586], ["N", 0.6667, 0.6667, 0.4586], ["N", 0.8333, 1.0, 0.4586], ["N", 0.6667, 0.1667, 0.4586], ["N", 0.8333, 0.5, 0.4586], ["N", 0.0, 0.8333, 0.4586], ["N", 1.0, 0.3333, 0.4586], ["Ga", 0.1667, 0.6667, 0.4182], ["Ga", 0.3333, 1.0, 0.4182], ["Ga", 0.1667, 0.1667, 0.4182], ["Ga", 0.3333, 0.5, 0.4182], ["Ga", 0.5, 0.8333, 0.4182], ["Ga", 0.5, 0.3333, 0.4182], ["Ga", 0.6667, 0.6667, 0.4182], ["Ga", 0.8333, 1.0, 0.4182], ["Ga", 0.6667, 0.1667, 0.4182], ["Ga", 0.8333, 0.5, 0.4182], ["Ga", 0.0, 0.8333, 0.4182], ["Ga", 1.0, 0.3333, 0.4182], ["N", 0.0, 0.5, 0.405], ["N", 0.1667, 0.8333, 0.405], ["N", 0.0, 0.0, 0.405], ["N", 0.1667, 0.3333, 0.405], ["N", 0.3333, 0.6667, 0.405], ["N", 0.3333, 0.1667, 0.405], ["N", 0.5, 0.5, 0.405], ["N", 0.6667, 0.8333, 0.405], ["N", 0.5, 0.0, 0.405], ["N", 0.6667, 0.3333, 0.405], ["N", 0.8333, 0.6667, 0.405], ["N", 0.8333, 0.1667, 0.405], ["Ga", 0.0, 0.5, 0.3646], ["Ga", 0.1667, 0.8333, 0.3646], ["Ga", 0.0, 0.0, 0.3646], ["Ga", 0.1667, 0.3333, 0.3646], ["Ga", 0.3333, 0.6667, 0.3646], ["Ga", 0.3333, 0.1667, 0.3646], ["Ga", 0.5, 0.5, 0.3646], ["Ga", 0.6667, 0.8333, 0.3646], ["Ga", 0.5, 0.0, 0.3646], ["Ga", 0.6667, 0.3333, 0.3646], ["Ga", 0.8333, 0.6667, 0.3646], ["Ga", 0.8333, 0.1667, 0.3646], ["N", 0.1667, 0.6667, 0.3514], ["N", 0.3333, 1.0, 0.3514], ["N", 0.1667, 0.1667, 0.3514], ["N", 0.3333, 0.5, 0.3514], ["N", 0.5, 0.8333, 0.3514], ["N", 0.5, 0.3333, 0.3514], ["N", 0.6667, 0.6667, 0.3514], ["N", 0.8333, 1.0, 0.3514], ["N", 0.6667, 0.1667, 0.3514], ["N", 0.8333, 0.5, 0.3514], ["N", 0.0, 0.8333, 0.3514], ["N", 1.0, 0.3333, 0.3514], ["H", 0.3333, 1.0, 0.3304], ["H", 0.1667, 0.1667, 0.3304], ["H", 0.3333, 0.5, 0.3304], ["H", 0.5, 0.8333, 0.3304], ["H", 0.6667, 0.6667, 0.3304], ["H", 0.6667, 0.1667, 0.3304], ["H", 0.8333, 0.5, 0.3304], ["H", 0.0, 0.8333, 0.3304], ["H", 1.0, 0.3333, 0.3304], ["Ga", 0.0032, 0.5062, 0.9997], ["Ga", 0.1735, 0.8407, 0.9996], ["Ga", 0.0056, 0.0066, 0.0013], ["Ga", 0.1736, 0.3339, 0.9998], ["Ga", 0.3355, 0.6705, 0.0016], ["Ga", 0.3459, 0.1699, 0.0034], ["Ga", 0.5039, 0.5016, 0.9993], ["Ga", 0.6677, 0.834, 0.0026], ["Ga", 0.4979, 0.0058, 0.9988], ["Ga", 0.6615, 0.3331, 0.9982], ["Ga", 0.8317, 0.6705, 0.0], ["Ga", 0.833, 0.1685, 0.9977], ["N", 0.1676, 0.6705, 0.0133], ["N", 0.3324, 0.9947, 0.0158], ["N", 0.1737, 0.1674, 0.0141], ["N", 0.3367, 0.5032, 0.0127], ["N", 0.5016, 0.838, 0.0138], ["N", 0.5066, 0.3418, 0.015], ["N", 0.669, 0.6681, 0.0145], ["N", 0.837, 0.0049, 0.0129], ["N", 0.6682, 0.1699, 0.0122], ["N", 0.8335, 0.5031, 0.0118], ["N", 0.0021, 0.8356, 0.0118], ["N", 0.0031, 0.3362, 0.0111], ["Ga", 0.1668, 0.6675, 0.0536], ["Ga", 0.3335, 0.9985, 0.0547], ["Ga", 0.1679, 0.1669, 0.0541], ["Ga", 0.3344, 0.5004, 0.0532], ["Ga", 0.4999, 0.8346, 0.0537], ["Ga", 0.502, 0.3352, 0.0542], ["Ga", 0.6667, 0.666, 0.0541], ["Ga", 0.8337, 0.0013, 0.0535], ["Ga", 0.6665, 0.167, 0.0526], ["Ga", 0.8326, 0.4998, 0.0528], ["Ga", 0.0006, 0.8333, 0.0532], ["Ga", 0.0001, 0.3335, 0.0526], ["N", 0.0, 0.5, 0.0668], ["N", 0.1667, 0.8333, 0.0668], ["N", 0.0, 0.0, 0.0668], ["N", 0.1667, 0.3333, 0.0668], ["N", 0.3333, 0.6667, 0.0668], ["N", 0.3333, 0.1667, 0.0668], ["N", 0.5, 0.5, 0.0668], ["N", 0.6667, 0.8333, 0.0668], ["N", 0.5, 0.0, 0.0668], ["N", 0.6667, 0.3333, 0.0668], ["N", 0.8333, 0.6667, 0.0668], ["N", 0.8333, 0.1667, 0.0668], ["Ga", 0.0, 0.5, 0.1072], ["Ga", 0.1667, 0.8333, 0.1072], ["Ga", 0.0, 0.0, 0.1072], ["Ga", 0.1667, 0.3333, 0.1072], ["Ga", 0.3333, 0.6667, 0.1072], ["Ga", 0.3333, 0.1667, 0.1072], ["Ga", 0.5, 0.5, 0.1072], ["Ga", 0.6667, 0.8333, 0.1072], ["Ga", 0.5, 0.0, 0.1072], ["Ga", 0.6667, 0.3333, 0.1072], ["Ga", 0.8333, 0.6667, 0.1072], ["Ga", 0.8333, 0.1667, 0.1072], ["N", 0.1667, 0.6667, 0.1204], ["N", 0.3333, 1.0, 0.1204], ["N", 0.1667, 0.1667, 0.1204], ["N", 0.3333, 0.5, 0.1204], ["N", 0.5, 0.8333, 0.1204], ["N", 0.5, 0.3333, 0.1204], ["N", 0.6667, 0.6667, 0.1204], ["N", 0.8333, 1.0, 0.1204], ["N", 0.6667, 0.1667, 0.1204], ["N", 0.8333, 0.5, 0.1204], ["N", 0.0, 0.8333, 0.1204], ["N", 1.0, 0.3333, 0.1204], ["Ga", 0.1667, 0.6667, 0.1608], ["Ga", 0.3333, 1.0, 0.1608], ["Ga", 0.1667, 0.1667, 0.1608], ["Ga", 0.3333, 0.5, 0.1608], ["Ga", 0.5, 0.8333, 0.1608], ["Ga", 0.5, 0.3333, 0.1608], ["Ga", 0.6667, 0.6667, 0.1608], ["Ga", 0.8333, 1.0, 0.1608], ["Ga", 0.6667, 0.1667, 0.1608], ["Ga", 0.8333, 0.5, 0.1608], ["Ga", 0.0, 0.8333, 0.1608], ["Ga", 1.0, 0.3333, 0.1608], ["N", 0.0, 0.5, 0.174], ["N", 0.1667, 0.8333, 0.174], ["N", 0.0, 0.0, 0.174], ["N", 0.1667, 0.3333, 0.174], ["N", 0.3333, 0.6667, 0.174], ["N", 0.3333, 0.1667, 0.174], ["N", 0.5, 0.5, 0.174], ["N", 0.6667, 0.8333, 0.174], ["N", 0.5, 0.0, 0.174], ["N", 0.6667, 0.3333, 0.174], ["N", 0.8333, 0.6667, 0.174], ["N", 0.8333, 0.1667, 0.174], ["Ga", 0.0, 0.5, 0.2144], ["Ga", 0.1667, 0.8333, 0.2144], ["Ga", 0.0, 0.0, 0.2144], ["Ga", 0.1667, 0.3333, 0.2144], ["Ga", 0.3333, 0.6667, 0.2144], ["Ga", 0.3333, 0.1667, 0.2144], ["Ga", 0.5, 0.5, 0.2144], ["Ga", 0.6667, 0.8333, 0.2144], ["Ga", 0.5, 0.0, 0.2144], ["Ga", 0.6667, 0.3333, 0.2144], ["Ga", 0.8333, 0.6667, 0.2144], ["Ga", 0.8333, 0.1667, 0.2144], ["N", 0.1667, 0.6667, 0.2276], ["N", 0.3333, 1.0, 0.2276], ["N", 0.1667, 0.1667, 0.2276], ["N", 0.3333, 0.5, 0.2276], ["N", 0.5, 0.8333, 0.2276], ["N", 0.5, 0.3333, 0.2276], ["N", 0.6667, 0.6667, 0.2276], ["N", 0.8333, 1.0, 0.2276], ["N", 0.6667, 0.1667, 0.2276], ["N", 0.8333, 0.5, 0.2276], ["N", 0.0, 0.8333, 0.2276], ["N", 1.0, 0.3333, 0.2276], ["H", 0.3333, 1.0, 0.2486], ["H", 0.1667, 0.1667, 0.2486], ["H", 0.3333, 0.5, 0.2486], ["H", 0.5, 0.8333, 0.2486], ["H", 0.6667, 0.6667, 0.2486], ["H", 0.6667, 0.1667, 0.2486], ["H", 0.8333, 0.5, 0.2486], ["H", 0.0, 0.8333, 0.2486], ["H", 1.0, 0.3333, 0.2486], ["Ga", 0.6212, 0.6374, 0.9429], ["Ga", 0.6212, 0.7636, 0.693], ["O", 0.2153, 0.6866, 0.91], ["O", 0.5871, 0.9783, 0.664], ["O", 0.2964, 0.6737, 0.799], ["O", 0.0149, 0.0228, 0.962], ["Ga", 0.8846, 0.5, 0.811], ["Ga", 0.6468, 0.1656, 0.944], ["O", 0.9296, 0.2053, 0.7897], ["Ga", 0.1854, 0.7019, 0.9452], ["Ga", 0.2531, 0.8744, 0.6804], ["O", 0.0513, 0.6328, 0.8285], ["Ga", 0.5263, 0.351, 0.6775], ["Ga", 0.6963, 0.5355, 0.6306], ["O", 0.7291, 0.3929, 0.6175], ["O", 0.8064, 0.6106, 0.7971], ["O", 0.2953, 0.6536, 0.8597], ["O", 0.8153, 0.8932, 0.6939], ["O", 0.2035, 0.477, 0.6579], ["Si", 0.8611, 0.278, 0.7711], ["O", 0.1966, 0.8219, 0.8671], ["O", 0.5732, 0.6145, 0.7162], ["Si", 0.6019, 0.2601, 0.8348], ["Ga", 0.4633, 0.7967, 0.6419], ["Ga", 0.9037, 0.6206, 0.6806], ["O", 0.2954, 0.7628, 0.66], ["O", 0.1885, 0.3643, 0.7723], ["O", 0.3359, 0.6508, 0.617], ["Ga", 0.6733, 0.802, 0.8959], ["O", 0.3623, 0.1789, 0.6165], ["Si", 0.8765, 0.6732, 0.8967], ["Ga", 0.355, 0.9895, 0.7426], ["O", 0.6535, 0.8663, 0.8647], ["Si", 0.0221, 0.9745, 0.8106], ["Si", 0.0571, 0.6643, 0.7303], ["O", 0.7713, 0.3573, 0.8319], ["O", 0.2101, 0.8708, 0.9603], ["O", 0.8117, 0.926, 0.9206], ["O", 0.365, 0.3382, 0.6622], ["Ga", 0.8545, 0.1112, 0.9253], ["O", 0.8133, 0.1621, 0.9598], ["Ga", 0.0182, 0.8261, 0.6278], ["O", 0.7167, 0.3481, 0.9606], ["O", 0.1165, 0.1429, 0.8062], ["O", 0.0691, 0.1204, 0.6684], ["O", 0.0884, 0.751, 0.6998], ["Ga", 0.9233, 0.8676, 0.9391], ["Ga", 0.4715, 0.3111, 0.7441], ["O", 0.86, 0.5301, 0.909], ["O", 0.7233, 0.6638, 0.9043], ["Si", 0.9235, 0.9548, 0.6687], ["O", 0.5318, 0.9807, 0.9611], ["Ga", 0.5757, 0.0376, 0.791], ["O", 0.9369, 0.676, 0.7487], ["Si", 0.0953, 0.2773, 0.7989], ["O", 0.6474, 0.7946, 0.9656], ["Ga", 0.8791, 0.3755, 0.6364], ["O", 0.441, 0.9195, 0.7653], ["O", 0.826, 0.6814, 0.9593], ["Si", 0.0656, 0.7697, 0.8472], ["O", 0.5246, 0.7087, 0.9201], ["O", 0.9247, 0.2945, 0.739], ["O", 0.0368, 0.4685, 0.6131], ["O", 0.6761, 0.158, 0.7073], ["O", 0.1382, 0.7728, 0.6147], ["Si", 0.8699, 0.731, 0.7713], ["O", 0.1975, 0.8102, 0.7466], ["O", 0.4612, 0.6697, 0.7607], ["O", 0.0387, 0.1965, 0.9198], ["O", 0.196, 0.3038, 0.964], ["Ga", 0.298, 0.7261, 0.762], ["O", 0.9975, 0.807, 0.9135], ["O", 0.4055, 0.9799, 0.7049], ["O", 0.9702, 0.8316, 0.6641], ["Ga", 0.3701, 0.4915, 0.6427], ["O", 0.095, 0.9, 0.8278], ["Si", 0.2926, 0.7644, 0.8816], ["O", 0.1694, 0.3356, 0.7105], ["O", 0.4687, 0.0124, 0.6185], ["O", 0.4403, 0.1559, 0.9737], ["Ga", 0.4792, 0.7155, 0.7981], ["O", 0.2196, 0.324, 0.6173], ["Ga", 0.1246, 0.3951, 0.7403], ["Ga", 0.5469, 0.0854, 0.8891], ["Ga", 0.8432, 0.3168, 0.7065], ["Ga", 0.1602, 0.609, 0.6383], ["O", 0.5116, 0.6794, 0.6614], ["Ga", 0.8474, 0.5172, 0.9458], ["Ga", 0.2089, 0.1741, 0.6381], ["O", 0.2287, 0.1241, 0.9298], ["O", 0.5385, 0.3559, 0.8221], ["Si", 0.5691, 0.0033, 0.6976], ["O", 0.6091, 0.8992, 0.8049], ["O", 0.5635, 0.8705, 0.712], ["O", 0.9277, 0.4402, 0.7801], ["O", 0.8437, 0.9614, 0.6417], ["O", 0.0781, 0.0071, 0.615], ["O", 0.5414, 0.2158, 0.6576], ["O", 0.5304, 0.4844, 0.9628], ["Ga", 0.3349, 0.0587, 0.9439], ["O", 0.9796, 0.8865, 0.7814], ["O", 0.5834, 0.6568, 0.8171], ["Ga", 0.6073, 0.5139, 0.804], ["O", 0.4432, 0.8966, 0.8889], ["O", 0.6957, 0.1841, 0.7697], ["O", 0.8183, 0.1956, 0.6185], ["O", 0.8865, 0.9426, 0.8276], ["O", 0.9728, 0.5631, 0.6528], ["O", 0.7295, 0.731, 0.7611], ["Si", 0.5741, 0.6271, 0.7486], ["Ga", 0.1897, 0.5691, 0.83], ["O", 0.534, 0.4749, 0.7653], ["O", 0.6115, 0.8818, 0.6147], ["Si", 0.1305, 0.1758, 0.9429], ["O", 0.0188, 0.5625, 0.9617], ["O", 0.8388, 0.6958, 0.6143], ["O", 0.2758, 0.0127, 0.656], ["O", 0.489, 0.1266, 0.9221], ["O", 0.9149, 0.5131, 0.7111], ["O", 0.7084, 0.5273, 0.6684], ["O", 0.5273, 0.5159, 0.618], ["O", 0.3303, 0.6889, 0.9632], ["O", 0.1509, 0.5818, 0.7396], ["O", 0.9158, 0.7005, 0.8639], ["Si", 0.4221, 0.1027, 0.6376], ["Ga", 0.5051, 0.8124, 0.9481], ["O", 0.5325, 0.1116, 0.819], ["Ga", 0.7298, 0.0312, 0.6374], ["O", 0.5628, 0.3476, 0.7132], ["Ga", 0.0947, 0.3132, 0.677], ["O", 0.5654, 0.2218, 0.8669], ["O", 0.7158, 0.1334, 0.9099], ["Ga", 0.7051, 0.8557, 0.831], ["O", 0.1285, 0.3865, 0.8241], ["O", 0.3573, 0.141, 0.7556], ["O", 0.9136, 0.2977, 0.672]]}, "structure_after_r2scan": {"lattice_angstrom": [[9.567, 5.524, 0.0], [-9.567, 5.524, 0.0], [0.0, 0.0, 48.457]], "sites_fractional": [["Ga", 0.0057, 0.4994, 0.577], ["Ga", 0.167, 0.8266, 0.5782], ["Ga", 0.0091, 0.0038, 0.579], ["Ga", 0.1705, 0.3328, 0.5807], ["Ga", 0.3345, 0.6649, 0.5784], ["Ga", 0.3356, 0.1671, 0.578], ["Ga", 0.5004, 0.5004, 0.5795], ["Ga", 0.6599, 0.837, 0.5805], ["Ga", 0.4961, 0.9992, 0.5805], ["Ga", 0.6745, 0.3386, 0.5798], ["Ga", 0.8348, 0.6709, 0.5762], ["Ga", 0.8343, 0.1711, 0.5798], ["N", 0.1704, 0.6642, 0.5643], ["N", 0.331, 0.998, 0.5658], ["N", 0.1712, 0.1694, 0.5651], ["N", 0.3349, 0.4987, 0.5659], ["N", 0.4958, 0.8351, 0.5651], ["N", 0.5058, 0.3358, 0.5664], ["N", 0.6647, 0.6715, 0.5662], ["N", 0.8355, 0.0012, 0.5685], ["N", 0.665, 0.1669, 0.5668], ["N", 0.8387, 0.5037, 0.5651], ["N", 0.0031, 0.8354, 0.565], ["N", 0.0023, 0.3282, 0.5653], ["Ga", 0.1676, 0.6666, 0.5248], ["Ga", 0.3332, 0.9995, 0.5256], ["Ga", 0.1673, 0.1676, 0.5254], ["Ga", 0.3331, 0.4994, 0.5257], ["Ga", 0.499, 0.8337, 0.5254], ["Ga", 0.5012, 0.334, 0.5258], ["Ga", 0.6655, 0.6676, 0.5257], ["Ga", 0.8336, 0.0001, 0.5265], ["Ga", 0.6659, 0.1664, 0.5261], ["Ga", 0.834, 0.5001, 0.5251], ["Ga", 0.001, 0.8342, 0.5251], ["Ga", 0.0007, 0.3319, 0.5254], ["N", 0.0, 0.5, 0.5122], ["N", 0.1667, 0.8333, 0.5122], ["N", 0.0, 0.0, 0.5122], ["N", 0.1667, 0.3333, 0.5122], ["N", 0.3333, 0.6667, 0.5122], ["N", 0.3333, 0.1667, 0.5122], ["N", 0.5, 0.5, 0.5122], ["N", 0.6667, 0.8333, 0.5122], ["N", 0.5, 0.0, 0.5122], ["N", 0.6667, 0.3333, 0.5122], ["N", 0.8333, 0.6667, 0.5122], ["N", 0.8333, 0.1667, 0.5122], ["Ga", 0.0, 0.5, 0.4718], ["Ga", 0.1667, 0.8333, 0.4718], ["Ga", 0.0, 0.0, 0.4718], ["Ga", 0.1667, 0.3333, 0.4718], ["Ga", 0.3333, 0.6667, 0.4718], ["Ga", 0.3333, 0.1667, 0.4718], ["Ga", 0.5, 0.5, 0.4718], ["Ga", 0.6667, 0.8333, 0.4718], ["Ga", 0.5, 0.0, 0.4718], ["Ga", 0.6667, 0.3333, 0.4718], ["Ga", 0.8333, 0.6667, 0.4718], ["Ga", 0.8333, 0.1667, 0.4718], ["N", 0.1667, 0.6667, 0.4586], ["N", 0.3333, 1.0, 0.4586], ["N", 0.1667, 0.1667, 0.4586], ["N", 0.3333, 0.5, 0.4586], ["N", 0.5, 0.8333, 0.4586], ["N", 0.5, 0.3333, 0.4586], ["N", 0.6667, 0.6667, 0.4586], ["N", 0.8333, 1.0, 0.4586], ["N", 0.6667, 0.1667, 0.4586], ["N", 0.8333, 0.5, 0.4586], ["N", 0.0, 0.8333, 0.4586], ["N", 1.0, 0.3333, 0.4586], ["Ga", 0.1667, 0.6667, 0.4182], ["Ga", 0.3333, 1.0, 0.4182], ["Ga", 0.1667, 0.1667, 0.4182], ["Ga", 0.3333, 0.5, 0.4182], ["Ga", 0.5, 0.8333, 0.4182], ["Ga", 0.5, 0.3333, 0.4182], ["Ga", 0.6667, 0.6667, 0.4182], ["Ga", 0.8333, 1.0, 0.4182], ["Ga", 0.6667, 0.1667, 0.4182], ["Ga", 0.8333, 0.5, 0.4182], ["Ga", 0.0, 0.8333, 0.4182], ["Ga", 1.0, 0.3333, 0.4182], ["N", 0.0, 0.5, 0.405], ["N", 0.1667, 0.8333, 0.405], ["N", 0.0, 0.0, 0.405], ["N", 0.1667, 0.3333, 0.405], ["N", 0.3333, 0.6667, 0.405], ["N", 0.3333, 0.1667, 0.405], ["N", 0.5, 0.5, 0.405], ["N", 0.6667, 0.8333, 0.405], ["N", 0.5, 0.0, 0.405], ["N", 0.6667, 0.3333, 0.405], ["N", 0.8333, 0.6667, 0.405], ["N", 0.8333, 0.1667, 0.405], ["Ga", 0.0, 0.5, 0.3646], ["Ga", 0.1667, 0.8333, 0.3646], ["Ga", 0.0, 0.0, 0.3646], ["Ga", 0.1667, 0.3333, 0.3646], ["Ga", 0.3333, 0.6667, 0.3646], ["Ga", 0.3333, 0.1667, 0.3646], ["Ga", 0.5, 0.5, 0.3646], ["Ga", 0.6667, 0.8333, 0.3646], ["Ga", 0.5, 0.0, 0.3646], ["Ga", 0.6667, 0.3333, 0.3646], ["Ga", 0.8333, 0.6667, 0.3646], ["Ga", 0.8333, 0.1667, 0.3646], ["N", 0.1667, 0.6667, 0.3514], ["N", 0.3333, 1.0, 0.3514], ["N", 0.1667, 0.1667, 0.3514], ["N", 0.3333, 0.5, 0.3514], ["N", 0.5, 0.8333, 0.3514], ["N", 0.5, 0.3333, 0.3514], ["N", 0.6667, 0.6667, 0.3514], ["N", 0.8333, 1.0, 0.3514], ["N", 0.6667, 0.1667, 0.3514], ["N", 0.8333, 0.5, 0.3514], ["N", 0.0, 0.8333, 0.3514], ["N", 1.0, 0.3333, 0.3514], ["H", 0.3333, 1.0, 0.3304], ["H", 0.1667, 0.1667, 0.3304], ["H", 0.3333, 0.5, 0.3304], ["H", 0.5, 0.8333, 0.3304], ["H", 0.6667, 0.6667, 0.3304], ["H", 0.6667, 0.1667, 0.3304], ["H", 0.8333, 0.5, 0.3304], ["H", 0.0, 0.8333, 0.3304], ["H", 1.0, 0.3333, 0.3304], ["Ga", 1.0, 0.5042, 0.9996], ["Ga", 0.1709, 0.8397, 0.9992], ["Ga", 0.0018, 0.0048, 0.0012], ["Ga", 0.17, 0.3309, 0.9994], ["Ga", 0.331, 0.6672, 0.0015], ["Ga", 0.3409, 0.1688, 0.0027], ["Ga", 0.5013, 0.4994, 0.9991], ["Ga", 0.6646, 0.8309, 0.0024], ["Ga", 0.4961, 0.9993, 0.0], ["Ga", 0.6598, 0.3319, 0.9988], ["Ga", 0.8299, 0.6697, 0.9999], ["Ga", 0.8285, 0.1661, 0.9975], ["N", 0.1644, 0.6693, 0.0132], ["N", 0.3317, 0.9947, 0.0152], ["N", 0.1696, 0.1653, 0.0142], ["N", 0.3333, 0.5004, 0.0125], ["N", 0.4984, 0.8335, 0.0141], ["N", 0.5036, 0.3391, 0.0148], ["N", 0.6667, 0.666, 0.0144], ["N", 0.8332, 0.0027, 0.0127], ["N", 0.6645, 0.1675, 0.0125], ["N", 0.8312, 0.5017, 0.012], ["N", 0.0003, 0.835, 0.0119], ["N", 1.0, 0.3342, 0.0109], ["Ga", 0.1663, 0.6675, 0.0535], ["Ga", 0.3333, 0.9987, 0.0543], ["Ga", 0.1674, 0.1666, 0.054], ["Ga", 0.3339, 0.4998, 0.0531], ["Ga", 0.4995, 0.8338, 0.0539], ["Ga", 0.5014, 0.3348, 0.0541], ["Ga", 0.6664, 0.6657, 0.054], ["Ga", 0.8333, 0.001, 0.0534], ["Ga", 0.6662, 0.1669, 0.0529], ["Ga", 0.8324, 0.4999, 0.0529], ["Ga", 0.0004, 0.8333, 0.0531], ["Ga", 0.9998, 0.3332, 0.0525], ["N", 0.0, 0.5, 0.0668], ["N", 0.1667, 0.8333, 0.0668], ["N", 0.0, 0.0, 0.0668], ["N", 0.1667, 0.3333, 0.0668], ["N", 0.3333, 0.6667, 0.0668], ["N", 0.3333, 0.1667, 0.0668], ["N", 0.5, 0.5, 0.0668], ["N", 0.6667, 0.8333, 0.0668], ["N", 0.5, 0.0, 0.0668], ["N", 0.6667, 0.3333, 0.0668], ["N", 0.8333, 0.6667, 0.0668], ["N", 0.8333, 0.1667, 0.0668], ["Ga", 0.0, 0.5, 0.1072], ["Ga", 0.1667, 0.8333, 0.1072], ["Ga", 0.0, 0.0, 0.1072], ["Ga", 0.1667, 0.3333, 0.1072], ["Ga", 0.3333, 0.6667, 0.1072], ["Ga", 0.3333, 0.1667, 0.1072], ["Ga", 0.5, 0.5, 0.1072], ["Ga", 0.6667, 0.8333, 0.1072], ["Ga", 0.5, 0.0, 0.1072], ["Ga", 0.6667, 0.3333, 0.1072], ["Ga", 0.8333, 0.6667, 0.1072], ["Ga", 0.8333, 0.1667, 0.1072], ["N", 0.1667, 0.6667, 0.1204], ["N", 0.3333, 1.0, 0.1204], ["N", 0.1667, 0.1667, 0.1204], ["N", 0.3333, 0.5, 0.1204], ["N", 0.5, 0.8333, 0.1204], ["N", 0.5, 0.3333, 0.1204], ["N", 0.6667, 0.6667, 0.1204], ["N", 0.8333, 1.0, 0.1204], ["N", 0.6667, 0.1667, 0.1204], ["N", 0.8333, 0.5, 0.1204], ["N", 0.0, 0.8333, 0.1204], ["N", 1.0, 0.3333, 0.1204], ["Ga", 0.1667, 0.6667, 0.1608], ["Ga", 0.3333, 1.0, 0.1608], ["Ga", 0.1667, 0.1667, 0.1608], ["Ga", 0.3333, 0.5, 0.1608], ["Ga", 0.5, 0.8333, 0.1608], ["Ga", 0.5, 0.3333, 0.1608], ["Ga", 0.6667, 0.6667, 0.1608], ["Ga", 0.8333, 1.0, 0.1608], ["Ga", 0.6667, 0.1667, 0.1608], ["Ga", 0.8333, 0.5, 0.1608], ["Ga", 0.0, 0.8333, 0.1608], ["Ga", 1.0, 0.3333, 0.1608], ["N", 0.0, 0.5, 0.174], ["N", 0.1667, 0.8333, 0.174], ["N", 0.0, 0.0, 0.174], ["N", 0.1667, 0.3333, 0.174], ["N", 0.3333, 0.6667, 0.174], ["N", 0.3333, 0.1667, 0.174], ["N", 0.5, 0.5, 0.174], ["N", 0.6667, 0.8333, 0.174], ["N", 0.5, 0.0, 0.174], ["N", 0.6667, 0.3333, 0.174], ["N", 0.8333, 0.6667, 0.174], ["N", 0.8333, 0.1667, 0.174], ["Ga", 0.0, 0.5, 0.2144], ["Ga", 0.1667, 0.8333, 0.2144], ["Ga", 0.0, 0.0, 0.2144], ["Ga", 0.1667, 0.3333, 0.2144], ["Ga", 0.3333, 0.6667, 0.2144], ["Ga", 0.3333, 0.1667, 0.2144], ["Ga", 0.5, 0.5, 0.2144], ["Ga", 0.6667, 0.8333, 0.2144], ["Ga", 0.5, 0.0, 0.2144], ["Ga", 0.6667, 0.3333, 0.2144], ["Ga", 0.8333, 0.6667, 0.2144], ["Ga", 0.8333, 0.1667, 0.2144], ["N", 0.1667, 0.6667, 0.2276], ["N", 0.3333, 1.0, 0.2276], ["N", 0.1667, 0.1667, 0.2276], ["N", 0.3333, 0.5, 0.2276], ["N", 0.5, 0.8333, 0.2276], ["N", 0.5, 0.3333, 0.2276], ["N", 0.6667, 0.6667, 0.2276], ["N", 0.8333, 1.0, 0.2276], ["N", 0.6667, 0.1667, 0.2276], ["N", 0.8333, 0.5, 0.2276], ["N", 0.0, 0.8333, 0.2276], ["N", 1.0, 0.3333, 0.2276], ["H", 0.3333, 1.0, 0.2486], ["H", 0.1667, 0.1667, 0.2486], ["H", 0.3333, 0.5, 0.2486], ["H", 0.5, 0.8333, 0.2486], ["H", 0.6667, 0.6667, 0.2486], ["H", 0.6667, 0.1667, 0.2486], ["H", 0.8333, 0.5, 0.2486], ["H", 0.0, 0.8333, 0.2486], ["H", 1.0, 0.3333, 0.2486], ["Ga", 0.6084, 0.635, 0.9419], ["Ga", 0.6127, 0.7583, 0.6927], ["O", 0.1979, 0.6706, 0.9097], ["O", 0.5784, 0.9719, 0.6639], ["O", 0.2799, 0.659, 0.7985], ["O", 0.0036, 0.0179, 0.9618], ["Ga", 0.8662, 0.4832, 0.8099], ["Ga", 0.6275, 0.1594, 0.9439], ["O", 0.9177, 0.1902, 0.789], ["Ga", 0.1743, 0.6946, 0.9449], ["Ga", 0.2421, 0.8664, 0.6801], ["O", 0.0312, 0.6142, 0.8283], ["Ga", 0.5176, 0.3457, 0.6773], ["Ga", 0.6907, 0.5324, 0.6307], ["O", 0.7232, 0.3898, 0.6174], ["O", 0.7899, 0.5956, 0.7961], ["O", 0.2777, 0.6394, 0.8591], ["O", 0.8059, 0.8894, 0.6935], ["O", 0.1963, 0.4727, 0.6578], ["Si", 0.8493, 0.2631, 0.7704], ["O", 0.1747, 0.8029, 0.867], ["O", 0.5612, 0.6067, 0.7154], ["Si", 0.58, 0.2441, 0.8334], ["Ga", 0.4567, 0.7927, 0.6416], ["Ga", 0.8955, 0.6116, 0.6805], ["O", 0.2877, 0.7576, 0.6598], ["O", 0.1769, 0.3475, 0.7716], ["O", 0.3302, 0.6475, 0.6168], ["Ga", 0.6627, 0.7997, 0.8956], ["O", 0.3556, 0.1747, 0.6165], ["Si", 0.8596, 0.6624, 0.8966], ["Ga", 0.3388, 0.9765, 0.7424], ["O", 0.6412, 0.8594, 0.8641], ["Si", 0.0066, 0.9585, 0.81], ["Si", 0.0443, 0.6512, 0.7298], ["O", 0.7497, 0.3378, 0.8299], ["O", 0.1963, 0.8634, 0.9596], ["O", 0.8032, 0.9219, 0.9202], ["O", 0.357, 0.3338, 0.6619], ["Ga", 0.839, 0.1055, 0.9256], ["O", 0.7977, 0.1549, 0.96], ["Ga", 0.0133, 0.8248, 0.628], ["O", 0.7039, 0.3428, 0.9606], ["O", 0.1029, 0.1269, 0.8059], ["O", 0.0625, 0.1172, 0.6682], ["O", 0.0777, 0.7399, 0.6994], ["Ga", 0.9153, 0.8628, 0.9386], ["Ga", 0.4511, 0.2988, 0.7435], ["O", 0.8416, 0.5197, 0.9093], ["O", 0.7085, 0.6577, 0.9045], ["Si", 0.9166, 0.9518, 0.6686], ["O", 0.5179, 0.9781, 0.9618], ["Ga", 0.5609, 0.0248, 0.7901], ["O", 0.9219, 0.6614, 0.7479], ["Si", 0.0827, 0.2617, 0.7983], ["O", 0.6365, 0.7912, 0.9654], ["Ga", 0.8728, 0.3713, 0.636], ["O", 0.4263, 0.9072, 0.7646], ["O", 0.8211, 0.6789, 0.9597], ["Si", 0.0452, 0.7511, 0.8468], ["O", 0.5139, 0.7097, 0.9199], ["O", 0.9139, 0.2807, 0.7384], ["O", 0.0312, 0.465, 0.6129], ["O", 0.6645, 0.1505, 0.7071], ["O", 0.1314, 0.7695, 0.6148], ["Si", 0.8553, 0.7168, 0.7705], ["O", 0.1826, 0.7972, 0.7464], ["O", 0.4478, 0.6595, 0.7601], ["O", 0.0232, 0.1978, 0.9204], ["O", 0.1883, 0.2954, 0.9637], ["Ga", 0.2848, 0.714, 0.7613], ["O", 0.9827, 0.7974, 0.9126], ["O", 0.3937, 0.9705, 0.7047], ["O", 0.9643, 0.83, 0.6642], ["Ga", 0.3634, 0.4879, 0.6426], ["O", 0.0761, 0.8815, 0.8274], ["Si", 0.274, 0.7485, 0.8813], ["O", 0.1634, 0.331, 0.71], ["O", 0.4626, 0.0089, 0.6183], ["O", 0.4172, 0.1599, 0.9707], ["Ga", 0.4631, 0.7029, 0.7975], ["O", 0.2149, 0.3222, 0.6171], ["Ga", 0.1134, 0.3831, 0.7401], ["Ga", 0.5284, 0.0716, 0.8886], ["Ga", 0.8335, 0.3062, 0.7061], ["Ga", 0.1537, 0.6042, 0.6382], ["O", 0.5042, 0.6745, 0.6609], ["Ga", 0.8359, 0.5132, 0.9463], ["Ga", 0.2026, 0.1717, 0.6377], ["O", 0.2033, 0.1096, 0.927], ["O", 0.52, 0.3446, 0.8218], ["Si", 0.5577, 0.9953, 0.6975], ["O", 0.5919, 0.8863, 0.8046], ["O", 0.5525, 0.8626, 0.7119], ["O", 0.9152, 0.4251, 0.7796], ["O", 0.8378, 0.9593, 0.6416], ["O", 0.0731, 0.0053, 0.615], ["O", 0.5334, 0.2108, 0.6576], ["O", 0.5213, 0.4841, 0.9624], ["Ga", 0.3145, 0.0526, 0.9424], ["O", 0.9664, 0.8717, 0.7807], ["O", 0.5677, 0.6444, 0.8167], ["Ga", 0.5909, 0.5014, 0.8032], ["O", 0.4236, 0.8827, 0.8883], ["O", 0.684, 0.1703, 0.7691], ["O", 0.8123, 0.1921, 0.6183], ["O", 0.8692, 0.9268, 0.8261], ["O", 0.9656, 0.557, 0.6526], ["O", 0.7159, 0.7192, 0.7604], ["Si", 0.5604, 0.6167, 0.7478], ["Ga", 0.1727, 0.5539, 0.8293], ["O", 0.5182, 0.4641, 0.7646], ["O", 0.6063, 0.8786, 0.6147], ["Si", 0.1163, 0.1702, 0.942], ["O", 0.0082, 0.5562, 0.9617], ["O", 0.8342, 0.6927, 0.6145], ["O", 0.2685, 0.0066, 0.6559], ["O", 0.47, 0.1151, 0.9211], ["O", 0.9055, 0.502, 0.7106], ["O", 0.7012, 0.5215, 0.6686], ["O", 0.5222, 0.5124, 0.6179], ["O", 0.3216, 0.687, 0.9632], ["O", 0.1377, 0.569, 0.7393], ["O", 0.8954, 0.684, 0.8636], ["Si", 0.4144, 0.0977, 0.6375], ["Ga", 0.4957, 0.8121, 0.9482], ["O", 0.5072, 0.0984, 0.8166], ["Ga", 0.7231, 0.0282, 0.6375], ["O", 0.5467, 0.3382, 0.7132], ["Ga", 0.0877, 0.3083, 0.6766], ["O", 0.5461, 0.2037, 0.8655], ["O", 0.6952, 0.1191, 0.9102], ["Ga", 0.6887, 0.8423, 0.8304], ["O", 0.1157, 0.3722, 0.8233], ["O", 0.3382, 0.128, 0.7546], ["O", 0.9052, 0.2906, 0.6716]]}, "definitions": "The barrier for holes is the channel's valence edge less the insulator's, and that for electrons is the insulator's conduction edge less the channel's. By our own rule, the glass's valence edge passes over one filled level for every 20 anions, which in oxides usually puts it 0.2 to 0.7 eV under the highest, and with nitrogen can put it further. Its conduction edge passes over up to as many empty levels that are spread over fewer than ten atoms.", "run_times": ["r²SCAN and HSE06 on the channel's crystal (4 atoms): 11 s on 16 vCPUs (Intel Xeon).", "melt, quench and vibrations of the glass with PET-MAD, 6 runs (122 atoms): 1,129 to 1,487 s each on 4 vCPUs (Intel Xeon).", "r²SCAN relaxation of the glass in the DFT code, 6 runs (122 atoms): 143 to 1,063 s each on 16 vCPUs (AMD EPYC, Intel Xeon).", "levels of the glass in the DFT code, once with HSE06 and twice with dielectric-dependent PBE0, 6 runs (122 atoms): 358 to 1,308 s each on 16 vCPUs (AMD EPYC, Intel Xeon).", "melt and quench of the insulator on the channel with PET-MAD, 10 runs (304 atoms): 1,395 to 2,077 s each on 16 vCPUs (AMD EPYC).", "r²SCAN relaxation of the stack in the DFT code, 10 runs (394 atoms): 307 to 1,203 s each on 16 vCPUs (AMD EPYC, Intel Xeon)."]}